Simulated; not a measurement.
{"formula": "SmCrO3", "space_group": "Pnma", "property": "sound speeds, the Debye temperature, and rough estimates of the thermal conductivity", "method": {"name": "Christoffel's equation for sound, starting from the crystal as relaxed in r²SCAN", "program": "dft", "run_in": "r²SCAN", "by_quantity": ["Debye temperature, longitudinal speed of sound, transverse speed of sound: r²SCAN, from the elastic constants"], "in_general": "The elastic constants, from strained cells in the ground state's own method, give the speeds and the Debye temperature. Cahill's model gives the conductivity of a glass, and Slack's formula a rough one for the crystal, with no scattering calculated and the anharmonicity guessed from Poisson's ratio. In our test on 51 measured crystals, with r²SCAN's elastic constants, Slack's was typically off by a factor of 2.6, either way. The ground state's own program gives the stresses. Our own scripts fit the elastic constants to them, and apply the published formulas.", "caveats": ["Our PAW files hold the 4f electrons of Sm in the core, as those of a trivalent ion, so its 4f moments and levels are left out unless a method treats that shell by name."]}, "values": {"longitudinal_sound_speed_of_a_polycrystal_in_km/s": 6.75, "shear_sound_speed_of_a_polycrystal_in_km/s": 3.7, "Debye_mean_of_the_sound_speeds_in_km/s": 4.12, "highest_sound_speed_in_any_direction_in_km/s": 7.05, "lowest_sound_speed_in_any_direction_in_km/s": 3.02, "acoustic_impedance_of_a_polycrystal_in_MRayl": 49.8, "Debye_temperature_from_the_elastic_constants_in_K": 546, "least_lattice_thermal_conductivity_at_300_K_by_Cahill's_model_in_W/(m_K)": 1.27, "lattice_thermal_conductivity_at_300_K_by_Slack's_formula_in_W/(m_K)": 9.1}, "structure": {"cell": {"a": 5.526, "b": 7.638, "c": 5.343}, "sites": [["Sm", "4c", 0.0565, 0.25, 0.4864], ["Cr", "4a", 0, 0, 0], ["O", "4c", 0.476, 0.25, 0.5892], ["O", "8d", 0.2052, 0.5469, 0.7029]], "relaxed_in": "r²SCAN", "starting_structure": "a calculated one from the Materials Project"}, "notes_on_the_results": {"notes": ["Sound, from the elastic constants by the DFT code's r²SCAN: in a polycrystal 6.75 km/s lengthwise and 3.70 in shear, from a bulk modulus of 202 GPa, a shear modulus of 101 GPa and a density of 7.37 g/cm³. Its acoustic impedance is 49.8 MRayl.", "The three waves' speeds in km/s are 6.24, 4.03 and 3.97 along a; 7.05, 3.97 and 3.61 along b; 6.61, 4.03 and 3.61 along c. Over all directions they range from 3.02 to 7.05.", "Debye temperature: 546 K, from a mean speed of 4.12 km/s, which is over the single crystal's directions and weights the slowest waves most.", "Cahill's model gives 1.27 W/(m K) at 300 K for the conductivity that its lattice would have as a glass, which is roughly the least that it could have.", "Slack's formula gives 9.1 W/(m K) at 300 K, for 20 atoms in the primitive cell and a Grüneisen parameter of 1.68, which is only guessed from Poisson's ratio, 0.29. No scattering of phonons was calculated."]}, "run_times": {"this_calculation": ["r²SCAN relaxation in a fixed cell for the elastic constants, 7 runs (20 atoms, 90 k-points, spin-polarised): from 15 s (2 steps) to 43 s (4 steps) on 16 vCPUs, summing to 3.6 min."]}}